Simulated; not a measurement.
{"formula": "SrMg5Pt2", "space_group": "Immm", "property": "relaxed structure and formation energy", "method": {"name": "r²SCAN", "program": "our DFT code", "known_error": "On alloys and other crystals with few anions or none in our tests, it missed measured formation enthalpies by 0.05 eV per atom and volumes by 1.5% on average. Its competing phases and elements may have used any of our builds. Put on one zero, their energies agreed within 0.13 meV per atom in nine of ten, but about one magnetic run in fifty ended in another state."}, "notes": ["A learned potential took the relaxation's first steps, and DFT finished it. No distortion of lower symmetry was looked for, except any that an order of spins or orbitals brings, so the crystal may be unstable against one.", "The values with spin–orbit coupling rest on a further run, with no atom moved. All the others leave it out. In our tests on six compounds, our DFT code and VASP differed by 0.01 eV per atom on average in the coupling's effect on the formation energy.", "The hull is built from a list of measured and predicted phases of these elements, in the same method. Most of those were relaxed by a learned potential and then loosely by DFT, which in a few left the potential's cell as it was.", "In our tests the cohesive energies of 22 transition metals missed by 0.4 eV per atom on average, and a compound carries its elements' errors in proportion.", "The states at the Fermi level are averaged over about 0.1 eV.", "A label such as Mg1 counts that element's sites, in the structure's order.", "The formation energy is relative to fcc Sr (ferromagnetic in r²SCAN, unlike the real metal; the moments lower that metal by about 8 meV per Sr atom), hcp Mg and fcc Pt.", "Our list of phases has no other structure of this formula, so none was compared."], "structure": {"cell": {"a": 4.322, "b": 8.112, "c": 10.32}, "sites": [["Sr", "2a", 0, 0, 0], ["Mg", "2d", 0.5, 0, 0.5], ["Mg", "8l", 0, 0.1828, 0.3306], ["Pt", "4j", 0.5, 0, 0.249]], "relaxed_in": "r²SCAN", "before_relaxation": {"source": "a calculated one from the Alexandria database", "space_group": "Immm", "cell": {"a": 4.298, "b": 8.206, "c": 10.426}, "sites": [["Sr", "2a", 0, 0, 0], ["Mg", "2d", 0.5, 0, 0.5], ["Mg", "8l", 0, 0.1842, 0.3323], ["Pt", "4j", 0.5, 0, 0.2487]]}}, "values": {"formation_energy_eV_per_atom": -0.618, "energy_above_hull_meV_per_atom": 14, "cohesive_energy_eV_per_atom": 3.33, "band_gap_eV": 0.0, "states_at_fermi_level_per_eV_per_atom": 0.54, "unenhanced_sommerfeld_coefficient_mJ_per_K2_per_mol_of_atoms": 1.27, "density_g_per_cm3": 5.5, "volume_Å3_per_atom": 22.61, "magnetic_order": "none", "formation_energy_with_spin_orbit_eV_per_atom": -0.599, "band_gap_with_spin_orbit_eV": 0.0, "states_at_fermi_level_with_spin_orbit_per_eV_per_atom": 0.53, "dimensions_of_bonding": 3, "is_polar": false, "nearest_neighbours_Å": {"Mg–Pt": 2.59, "Sr–Pt": 3.36}, "neighbours": {"Sr": "4 Pt at 3.36 Å and 14 Mg (4 at 3.72, 8 at 3.79 and 2 at 4.06 Å)", "Mg1": "2 Pt at 2.59 Å (180° apart), 8 Mg at 3.15 Å and 2 Sr at 4.06 Å", "Mg2": "3 Pt (1 at 2.70 and 2 at 2.75 Å), 6 Mg at 2.94 to 3.50 Å and 3 Sr (1 at 3.72 and 2 at 3.79 Å)", "Pt": "7 Mg (1 at 2.59, 2 at 2.70 and 4 at 2.75 Å) and 2 Sr at 3.36 Å"}, "lowest_mixture_of_other_formulas": [{"formula": "Mg3Pt", "space_group": "P6_3cm", "share_of_atoms": 0.5, "formation_energy_eV_per_atom": -0.62, "structure_is_from": "the Materials Project"}, {"formula": "SrMg2Pt", "space_group": "Cmcm", "share_of_atoms": 0.5, "formation_energy_eV_per_atom": -0.644, "structure_is_by_analogy": true}], "energy_above_that_mixture_meV_per_atom": 14}, "notes_on_the_results": {"notes": ["The relaxed crystal is itself among the listed phases, one from Alexandria.", "No moments survive from a start with parallel spins."]}, "run_times": {"relaxation_and_ground_state": ["The learned potential PET-MAD, first guess at the structure, which DFT may not use (8 atoms): 16 s on 4 vCPUs (AMD EPYC).", "Our DFT code, r²SCAN single point, 4 runs (8 atoms): from 9 s (192 k-points, light settings) to 19 s (72 k-points, spin-polarised) on 4 vCPUs (AMD EPYC), summing to 62 s.", "Our DFT code, r²SCAN relaxation (8 atoms, 288 k-points, 4 steps): 8 s on 16 vCPUs (AMD EPYC).", "Our DFT code, r²SCAN single point with band energies (8 atoms, 288 k-points, bands at 228 k-points): 10 s on 16 vCPUs (AMD EPYC).", "Our DFT code, r²SCAN single point with density of states (8 atoms, 135 k-points, 1,080-point k-mesh for the density of states): 9 s on 16 vCPUs (AMD EPYC).", "Our DFT code, r²SCAN+SOC single point with density of states (8 atoms, 135 k-points, 1,080-point k-mesh for the density of states): 23 s on 16 vCPUs (AMD EPYC).", "Together these used 19 vCPU-minutes."]}}